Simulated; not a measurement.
{"material": "amorphous Ta₄₂Hf₃₉Al₁₉ oxide", "nominal_atomic_percent": {"Al": 6.1, "Hf": 12.52, "O": 67.9, "Ta": 13.48}, "how_its_cells_were_made": "The learned potential PET-MAD-S 1.6 cooled 6 melts of about 102 atoms (starting temperature 4300 to 4500 K) at 95 to 99 K/ps, with its pressure corrected to DFT's, to 45% of their starting temperature, and then to 300 K in a few ps. VASP, in r²SCAN+rVV10 without spin, then relaxed each glass's atoms and volume at 0 K. Springs kept the hot anions from pairing. So fast a quench leaves more disorder than a real glass has, and the composition may really crystallise or unmix.", "cell": "Number 3 of 6. One cell's values scatter about the glass's.", "atoms_in_the_cell": {"Al": 7, "Hf": 12, "O": 67, "Ta": 13}, "structure": {"method": "A learned potential's quench, last relaxed in r²SCAN+rVV10 by our DFT code.", "cubic_cell_side_angstrom": 10.658, "positions_angstrom": {"Al": [[9.36, 2.58, 7.77], [1.78, 8.38, 8.53], [5.97, 2.2, 4.93], [2.83, 0.82, 5.48], [2.41, 5.33, 3.3], [3.64, 4.57, 7.88], [5.89, 10.62, 9.56]], "Hf": [[2.82, 10.26, 0.72], [10.35, 6.79, 4.81], [5.93, 8.87, 1.27], [8.03, 4.38, 5.57], [10.32, 1.58, 10.51], [2.72, 8.63, 3.97], [0.93, 7.61, 1.25], [7.74, 7.3, 7.16], [0.18, 0.14, 2.91], [5.67, 4.06, 1.83], [0.62, 3.3, 4.87], [4.81, 0.43, 3.24]], "O": [[2.83, 0.41, 7.22], [8.87, 0.93, 7.25], [7.85, 2.65, 4.34], [8.57, 8.58, 8.56], [7.78, 3.59, 7.67], [4.65, 10.01, 10.62], [9.09, 8.9, 6.08], [1.95, 4.01, 8.28], [1.1, 8.11, 4.95], [9.23, 1.28, 1.53], [4.09, 9.39, 2.31], [6.36, 8.77, 3.28], [10.03, 9.36, 1.43], [3.48, 1.26, 1.89], [8.92, 10.54, 3.66], [5.28, 7.23, 0.3], [8.55, 7.67, 3.96], [5.7, 7.44, 7.91], [3.59, 5.12, 6.22], [0.72, 9.55, 7.75], [1.15, 5.29, 4.6], [1.12, 0.97, 1.24], [9.73, 10.45, 9.69], [5.47, 4.66, 8.05], [7.82, 7.77, 1.28], [2.43, 6.96, 2.7], [3.99, 2.77, 7.94], [1.83, 10.64, 4.25], [1.92, 3.68, 2.79], [6.16, 1.62, 6.61], [6.67, 5.58, 2.75], [9.2, 6.12, 6.38], [8.89, 5.26, 0.91], [6.76, 6.11, 5.74], [1.84, 2.3, 6.01], [9.83, 3.41, 6.22], [5.7, 2.43, 3.04], [0.93, 3.27, 0.08], [7.12, 9.63, 10.37], [1.94, 8.78, 10.28], [3.9, 3.72, 0.82], [1.12, 6.77, 8.29], [4.19, 1.69, 4.75], [1.54, 5.86, 0.41], [2.59, 1.24, 9.91], [3.22, 8.34, 7.59], [6.17, 1.69, 9.49], [6.44, 0.33, 1.87], [10.38, 6.77, 2.63], [4.05, 9.9, 5.14], [0.02, 1.96, 3.66], [7.44, 3.1, 1.46], [4.19, 5.0, 3.44], [5.96, 3.9, 5.4], [8.83, 2.7, 9.7], [4.27, 7.43, 5.03], [7.56, 6.1, 8.96], [1.65, 9.3, 2.23], [3.62, 5.82, 9.17], [6.28, 4.7, 10.54], [10.12, 7.4, 10.39], [9.06, 5.09, 3.96], [0.29, 1.91, 8.43], [6.59, 0.48, 4.37], [5.38, 10.15, 7.97], [9.9, 4.85, 9.05], [6.64, 8.79, 6.05]], "Ta": [[5.44, 6.21, 9.4], [7.63, 9.36, 4.49], [8.41, 6.28, 2.49], [9.6, 9.94, 7.64], [2.38, 2.75, 1.23], [4.94, 5.63, 5.1], [8.97, 8.82, 10.64], [1.02, 5.31, 9.38], [4.73, 8.95, 6.77], [8.22, 4.54, 10.01], [7.7, 1.61, 2.67], [5.99, 2.74, 7.99], [2.23, 1.88, 8.16]]}}, "density": {"method": "The volume that VASP's r²SCAN+rVV10 gave after the learned potential's quench.", "known_error": "It was 4% from the measured density (root mean square) in 45 oxide glasses and dense films.", "g_per_cm3": 7.89}, "thermal_conductivity": {"method": "Calculated by the harmonic theory of Allen and Feldman, in r²SCAN+rVV10 without spin, by our plane-wave PAW DFT code. That relaxed the cell's atoms again at its volume, to 0.003 eV/Å, and found its force constants by perturbation theory, at 500 eV and Γ. They were interpolated to 4×4×4 wavevectors, with the long-ranged forces of the Born charges. A mode's diffusivity sums its couplings to the others by the heat flux, and we gave that sum's delta function a Gaussian's standard deviation of 1.2 meV, which is four spacings of the lower half of the modes. The modes have Bose–Einstein statistics, and the structure is frozen at every temperature. Anharmonicity, the long free paths of sound waves, any electrons' heat and a film's interfaces are left out.", "known_error": "It usually reads low, and it failed its check on films. For about 55 bulk oxide glasses at room temperature, it gave a median 0.8 of the measured value, and 0.65 to 1.1 for eight in ten. About a quarter of those were measured as diffusivities, which we multiplied by our own heat capacities. For 19 oxide and nitride films the median was 0.8 too, but that range was 0.5 to 1.6, and it predicted the changes between one laboratory's films no better than assuming none. In–Zn and In–Ga–Zn oxides read 0.45 to 0.75, and no oxide of Hf or Zr could be checked. Other temperatures are nearly unchecked, and the cold values can be much lower still, as Si₃N₄'s was at 100 K.", "at_300_k_w_per_m_k": 0.773, "along_x_y_and_z_at_300_k_w_per_m_k": [0.801, 0.783, 0.734], "by_temperature_w_per_m_k": {"100 K": 0.369, "150 K": 0.513, "200 K": 0.625, "250 K": 0.709, "300 K": 0.773, "400 K": 0.856, "500 K": 0.904, "600 K": 0.934}}, "dielectric_response": {"method": "Perturbation theory in r²SCAN+rVV10 by our DFT code, on a shifted 2×2×2 mesh, with the ions' part from the harmonic modes at Γ. One soft mode can dominate that part in a cell.", "known_error": "These weren't themselves checked against measurements. In 356 oxide cells both constants were a median 2% above those of a method in VASP, whose static constant erred by about 25% against measured oxides. That one was 1.6 to 1.8 times too high for five of nine films with much La or Zr, and only 0.4 to 0.6 of the four highest measured constants, those of Nb₂O₅, SrTa₂O₆, LaLuO₃ and a bismuth borate.", "electronic_dielectric_constant": 4.13, "static_dielectric_constant": 16.3, "mean_born_charges_e": {"Al": 3.19, "Hf": 5.05, "O": -2.36, "Ta": 5.78}}, "run_times": ["r²SCAN+rVV10 relaxation, perturbation theory with a field and Allen–Feldman sums in our DFT code (99 atoms): 693 s on 16 vCPUs (AMD EPYC)."]}